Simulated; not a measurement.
{"material": "P6₃/mmc Mo₂GaC(10-12) on Cmcm CrB(010)", "family": "joints between two conductors", "design": {"substrate": "CrB", "film": "Mo2GaC", "fit": 1}, "method": "One abrupt interface between two stoichiometric slabs in vacuum, at 0 K, with the film strained to the substrate. Indices are on the axes of each space group's standard setting. Each crystal was relaxed beforehand in r²SCAN+rVV10 in VASP. The learned potential PET-MAD ranked its faces and endings, and with D3 chose the arrangement, and but for magnetic metals and some other magnets set the film's thinning and inner displacements and each slab's far face, which DFT holds as they are. r²SCAN+rVV10 in our DFT code (PAW, 480 eV, dipole correction) relaxed up to 6 Å on each side of the interface, and the same atoms of each slab alone, for up to three pairs of endings. The values are those of the pair with the highest work of separation less the cost of its two cuts, which is the potential's less what the bare slabs gain in DFT.", "check_against_measurements": {"summary": "The works were compared with published values for 30 pairs. The 6 pairs of solid elements, whose values rest on estimated surface energies, were 0.27 J/m² off (root mean square), but the 24 of a metal on a carbide, nitride or boride, mostly measured as liquid drops and then raised by 28% (the median by which the solid metals' calculated surface energies exceed their liquids' measured surface tensions), were 1.3 J/m² too high on average, and their differences hardly beat predicting none (1.15 against 1.26 J/m²). The work functions of 41 faces, nearly all of elements, were 0.31 eV off, and 0.11 eV too low on average. Works between other compounds, and the distance, are unchecked. About a fifth of the library was added after this comparison: most of its magnets, ordered alloys and semimetals, every crystal of over 24 atoms, and those with Pr, Nd or a noble gas.", "properties": {"work of separation": {"bar": "missed, with an error in a change of 1.18 J/m², against a bar of 0.45 and 1.44 for predicting no change", "least_change_taken_as_resolved": "1.45 J/m²"}, "contact potential": {"bar": "missed, with an error in a change of 0.41 eV, against a bar of 0.30 and 0.82 for predicting no change", "least_change_taken_as_resolved": "0.45 eV"}}}, "warnings": ["Nothing tests how far the two crystals would react in time, or whether this interface could be grown. Other faces, endings or oxygen contents can give very different values."], "caution": "Some of these results are doubtful; see the notes after them.", "substrate": {"formula": "CrB", "space_group": "Cmcm", "lattice_lengths_A": [2.905, 7.79, 2.899], "face": "(010)", "cells_in_the_ending": 1, "outer_planes_before_relaxing": "Cr, B at 0.6 Å, B at 1.6 Å, Cr at 2.3 Å", "on_the_relaxed_bare_face": "each element's outermost atom lies at a depth of 0.0 Å for Cr and 0.4 Å for B", "bare_work_function_eV": 4.24}, "film": {"formula": "Mo2GaC", "space_group": "P6_3/mmc", "lattice_lengths_A": [3.046, 3.046, 13.104], "face": "(10-12)", "cells_in_the_ending": 1, "outer_planes_before_relaxing": "Mo, MoGa at 0.9 Å, C₂ at 1.3 Å, MoGa at 1.6 Å (the cut goes through a plane of Mo₂, and leaves it partly filled, with Mo)", "on_the_relaxed_bare_face": "each element's outermost atom lies at a depth of 0.0 Å for Mo, 0.4 Å for Ga and 0.8 Å for C", "note": "The lattice lengths are the unstrained crystal's, and the bare levels the strained film's.", "bare_work_function_eV": 4.11}, "fit": "1 cell of Mo₂GaC(10-12) on 5 of CrB(010), with [1-210] along [100], in 42.1 Å² and 100 atoms; the film is strained by +2.6% and −4.6% in the plane and +1.0% along its normal", "values": {"work_of_separation_J_per_m2": 4.69, "shortest_distance_across_A": 1.89, "contact_potential_eV": -0.13}, "standard_errors": {"work_of_separation_J_per_m2": 0.12, "contact_potential_eV": 0.04, "shortest_distance_across_A": 0.06}, "definitions": {"work_of_separation_J_per_m2": "The energy to part the interface into two relaxed slabs, with the film still strained.", "shortest_distance_across_A": "The shortest distance between an atom of the substrate and one of the film.", "contact_potential_eV": "The film's work function less the substrate's, on the bare faces that join.", "standard_errors": "Rough allowances for tied endings, a field in a slab, charge in r²SCAN's bands or a semimetal's gap on the k-mesh. They aren't statistical, and leave out the method's own error."}, "search": ["the learned potential PET-MAD, with D3's dispersion, relaxed 48 placings of 6 pairs of endings, and has a work of separation of 4.86 J/m² for this one", "CrB ends, before relaxing and in one cell of its face, in Cr, B at 0.6 Å, B at 1.6 Å, Cr at 2.3 Å", "Mo₂GaC ends, before relaxing and in one cell of its face, in Mo, MoGa at 0.9 Å, C₂ at 1.3 Å, MoGa at 1.6 Å (the cut goes through a plane of Mo₂, and leaves it partly filled, with Mo)"], "other_endings": ["in the same DFT with Mo₂GaC ending in MoGa, C₂ at 0.4 Å, MoGa at 0.8 Å, Mo₂ at 1.6 Å, which ranks 0.19 J/m² behind: contact potential +0.39 eV and work of separation 4.72 J/m², with a bare work function of 4.63 eV for Mo₂GaC and C–B nearest across (its joined cell's furthest atom, of Ga, moved 0.77 Å)", "in the same DFT with Mo₂GaC ending in Mo, MoGa at 0.8 Å, C₂ at 1.2 Å, MoGa at 1.6 Å (the cut goes through a plane of Mo₂, and leaves it partly filled, with Mo), which ranks 0.40 J/m² behind: contact potential −0.22 eV and work of separation 4.45 J/m², with a bare work function of 4.02 eV for Mo₂GaC and C–Cr nearest across (its joined cell's furthest atom, of Mo, moved 0.59 Å)", "another pair of endings ties with the first, in this ranking or in the potential's alone, so its values could have come first"], "bonding": "shortest distance across 1.89 Å (C–Cr, the film's atom first); contacts within 1.17 times their covalent radii and 0.7 Å of both atoms' shortest: C–Cr 4.8 per nm² at 1.89–2.01 Å, Ga–B 2.4 per nm² at 2.29 Å, Mo–B 4.8 per nm² at 2.33–2.42 Å, Ga–Cr 11.9 per nm² at 2.57–2.71 Å, Mo–Cr 14.3 per nm² at 2.66–3.05 Å", "structure": {"cell_A": [[0.0, 2.905, 0.0], [-14.493, 0.0, 0.0], [0.0, 0.0, 36.0]], "symbols": "Cr B B Cr Cr B B Cr Cr B B Cr Cr B B Cr Cr B B Cr Cr B B Cr Cr B B Cr Cr B B Cr Cr B B Cr Cr B B Cr Cr B B Cr Cr B B Cr Cr B B Cr Cr B B Cr Cr B B Cr Mo Ga Mo C C Mo Ga Mo Mo Ga Mo C C Mo Ga Mo Mo Ga Mo C C Mo Ga Mo Mo Ga Mo C C Mo Ga Mo Mo Ga Mo C C Mo Ga Mo", "substrate_atoms": 60, "positions_from_the_learned_potential_A": [[-9.42, 2.9, 6.54], [-10.87, 1.45, 6.97], [-9.42, 1.45, 8.05], [-10.87, 0.0, 8.7], [-9.42, 1.45, 10.3], [-10.87, 0.0, 10.92], [-9.42, 0.0, 11.94], [-10.86, 1.46, 12.56], [-9.39, 0.01, 14.2], [-10.83, 1.48, 14.79], [-9.4, 1.47, 15.87], [-10.87, 0.07, 16.42], [-6.52, 2.9, 6.54], [-7.97, 1.45, 6.97], [-6.52, 1.45, 8.05], [-7.97, 0.0, 8.7], [-6.52, 1.45, 10.3], [-7.97, 0.0, 10.92], [-6.52, 0.0, 11.94], [-7.96, 1.45, 12.58], [-6.52, 2.88, 14.23], [-7.96, 1.44, 14.88], [-6.52, 1.41, 15.92], [-7.93, 2.89, 16.5], [-3.62, 2.9, 6.54], [-5.07, 1.45, 6.97], [-3.62, 1.45, 8.05], [-5.07, 0.0, 8.7], [-3.62, 1.45, 10.3], [-5.07, 0.0, 10.92], [-3.62, 0.0, 11.94], [-5.08, 1.45, 12.57], [-3.65, 2.88, 14.2], [-5.09, 1.41, 14.86], [-3.62, 1.41, 15.84], [-5.07, 2.82, 16.51], [-0.73, 2.9, 6.54], [-2.17, 1.45, 6.97], [-0.72, 1.45, 8.05], [-2.17, 0.0, 8.7], [-0.72, 1.45, 10.3], [-2.17, 0.0, 10.92], [-0.72, 0.0, 11.94], [-2.19, 1.45, 12.55], [-0.75, 0.01, 14.12], [-2.2, 1.44, 14.77], [-0.74, 1.46, 15.71], [-2.16, 2.89, 16.4], [-12.32, 2.9, 6.54], [-13.77, 1.45, 6.97], [-12.32, 1.45, 8.05], [-13.77, 0.0, 8.7], [-12.32, 1.45, 10.3], [-13.77, 0.0, 10.92], [-12.32, 0.0, 11.94], [-13.77, 1.46, 12.53], [-12.3, 0.03, 14.15], [-13.78, 1.48, 14.73], [-12.31, 1.5, 15.72], [-13.8, 0.04, 16.32], [-0.5, 2.21, 29.46], [-12.42, 2.21, 28.98], [-10.13, 0.76, 28.58], [-8.67, 2.21, 28.62], [-1.63, 0.76, 28.65], [-7.34, 0.76, 27.95], [-4.99, 2.22, 27.97], [-14.27, 0.76, 27.27], [-2.29, 2.21, 27.27], [-11.65, 0.77, 26.41], [-9.29, 2.21, 26.38], [-7.77, 0.76, 26.0], [-0.59, 2.21, 26.0], [-6.27, 2.22, 25.5], [-3.97, 0.77, 25.6], [-13.29, 2.21, 24.8], [-1.37, 0.76, 24.7], [-10.66, 2.22, 23.98], [-8.34, 0.75, 23.93], [-6.85, 2.22, 23.52], [-14.1, 0.76, 23.52], [-5.37, 0.77, 23.11], [-3.04, 2.22, 23.06], [-12.3, 0.61, 22.47], [-0.46, 2.2, 22.26], [-9.63, 0.63, 21.68], [-7.3, 2.33, 21.44], [-5.96, 0.93, 20.83], [-13.05, 2.02, 21.18], [-4.47, 2.42, 20.63], [-2.08, 0.89, 20.57], [-11.21, 1.95, 20.13], [-13.84, 0.55, 19.96], [-8.87, 2.75, 18.9], [-6.55, 1.25, 18.53], [-5.01, 2.69, 18.5], [-10.89, 0.22, 18.42], [-3.5, 1.23, 18.26], [-0.82, 1.63, 18.11], [-12.45, 1.6, 17.99]], "relaxed_positions_A": [[-9.42, 2.9, 6.54], [-10.87, 1.45, 6.97], [-9.42, 1.45, 8.05], [-10.87, 0.0, 8.7], [-9.42, 1.45, 10.3], [-10.87, 0.0, 10.92], [-9.42, 0.0, 11.94], [-10.86, 1.45, 12.57], [-9.39, 0.0, 14.21], [-10.83, 1.45, 14.82], [-9.4, 1.45, 15.88], [-10.85, 0.0, 16.44], [-6.52, 2.9, 6.54], [-7.97, 1.45, 6.97], [-6.52, 1.45, 8.05], [-7.97, 0.0, 8.7], [-6.52, 1.45, 10.3], [-7.97, 0.0, 10.92], [-6.52, 0.0, 11.94], [-7.96, 1.45, 12.58], [-6.51, 2.91, 14.24], [-7.95, 1.45, 14.9], [-6.53, 1.45, 15.96], [-7.95, 2.91, 16.51], [-3.62, 2.9, 6.54], [-5.07, 1.45, 6.97], [-3.62, 1.45, 8.05], [-5.07, 0.0, 8.7], [-3.62, 1.45, 10.3], [-5.07, 0.0, 10.92], [-3.62, 0.0, 11.94], [-5.08, 1.45, 12.59], [-3.66, 2.91, 14.21], [-5.1, 1.45, 14.91], [-3.63, 1.45, 15.89], [-5.08, 2.9, 16.55], [-0.73, 2.9, 6.54], [-2.17, 1.45, 6.97], [-0.72, 1.45, 8.05], [-2.17, 0.0, 8.7], [-0.72, 1.45, 10.3], [-2.17, 0.0, 10.92], [-0.72, 0.0, 11.94], [-2.19, 1.45, 12.56], [-0.75, 0.0, 14.15], [-2.2, 1.46, 14.81], [-0.73, 1.45, 15.74], [-2.17, 2.91, 16.42], [-12.32, 2.9, 6.54], [-13.77, 1.45, 6.97], [-12.32, 1.45, 8.05], [-13.77, 0.0, 8.7], [-12.32, 1.45, 10.3], [-13.77, 0.0, 10.92], [-12.32, 0.0, 11.94], [-13.77, 1.45, 12.54], [-12.3, 0.0, 14.16], [-13.77, 1.46, 14.75], [-12.3, 1.45, 15.79], [-13.78, 0.0, 16.32], [-0.58, 2.89, 29.58], [-12.5, 2.89, 29.1], [-10.21, 1.43, 28.7], [-8.76, 2.89, 28.74], [-1.71, 1.44, 28.77], [-7.42, 1.44, 28.07], [-5.07, 2.9, 28.09], [-14.36, 1.44, 27.39], [-2.37, 2.89, 27.39], [-11.73, 1.45, 26.53], [-9.37, 2.89, 26.5], [-7.85, 1.44, 26.12], [-0.67, 2.89, 26.13], [-6.35, 2.89, 25.62], [-4.06, 1.45, 25.72], [-13.37, 2.89, 24.92], [-1.45, 1.44, 24.82], [-10.74, 2.9, 24.1], [-8.42, 1.43, 24.05], [-6.93, 2.89, 23.64], [-14.18, 1.44, 23.64], [-5.45, 1.45, 23.23], [-3.12, 2.9, 23.18], [-12.35, 1.44, 22.64], [-0.57, 2.89, 22.43], [-9.66, 1.45, 21.67], [-7.38, 2.9, 21.52], [-5.98, 1.45, 21.02], [-13.15, 2.89, 21.38], [-4.51, 2.9, 20.67], [-2.11, 1.46, 20.6], [-11.34, 2.9, 20.28], [-13.94, 1.43, 20.23], [-8.84, 2.91, 18.94], [-6.52, 1.45, 18.78], [-5.02, 2.9, 18.57], [-10.86, 0.0, 18.33], [-3.5, 1.45, 18.31], [-0.77, 1.49, 18.03], [-12.45, 1.46, 18.11]], "largest_force_eV_per_A": 0.06}, "notes_on_the_results": {"warnings": ["The joined cell has rearranged, moving an atom of C in Mo₂GaC by 2.0 Å, and another search could end elsewhere."]}, "run_times": ["structure search with the learned potential PET-MAD and D3 (100 atoms): 173 s on 16 vCPUs (Intel Xeon).", "r²SCAN+rVV10 relaxation of a slab in our DFT code, 7 runs (40 to 100 atoms): 47 to 917 s each on 16 vCPUs (AMD EPYC, Intel Xeon).", "r²SCAN+rVV10 single point of a slab in our DFT code, 7 runs (40 to 100 atoms): 38 to 249 s each on 16 vCPUs (AMD EPYC)."]}